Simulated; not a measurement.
{"formula": "Sc4C2BiS", "space_group": "P-6m2", "property": "Bader charges", "method": {"name": "r²SCAN, with Bader's analysis of the density", "program": "our DFT code", "known_error": "In our tests on over 100 crystals, our DFT code's and VASP's mean charges of an element differed by 0.01 e in the median, and by about 0.3 e at most, in perchlorates, where our DFT code's match a calculation with all the electrons."}, "notes": ["Sites are numbered by element in the order of the structure's list, and are given only where an element's atoms differ by 0.05 e or more.", "A Bader charge is not an oxidation state: in a salt it's usually smaller, and in an alloy it also counts how the atoms share the space.", "Our own script averages the atoms' charges, and gives any maximum of the density on a bond between two like atoms of a non-metal or metalloid to those atoms.", "Electrons between the atoms, as in an electride, count as an atom's unless the density has a maximum there.", "The values leave out spin–orbit coupling."], "structure": {"cell": {"a": 3.45, "c": 13.256}, "sites": [["Sc", "2g", 0, 0, 0.3687], ["Sc", "2h", "1/3", "2/3", 0.1878], ["C", "2i", "2/3", "1/3", 0.2736], ["Bi", "1a", 0, 0, 0], ["S", "1d", "1/3", "2/3", 0.5]], "relaxed_in": "r²SCAN", "starting_structure": "a calculated one from the Open Quantum Materials Database"}, "values": {"mean_charges_e": {"Sc": 1.7, "C": -2.23, "Bi": -0.93, "S": -1.41}, "charges_of_unlike_sites_e": {"Sc1": 1.76, "Sc2": 1.65}, "mean_basin_volumes_Å3": {"Sc": 10.4, "C": 18.7, "Bi": 34.1, "S": 23.6}}, "ground_state": {"method": "r²SCAN", "program": "our DFT code", "energy_above_hull_meV_per_atom": 0, "magnetic_order": "none"}, "run_times": {"this_property": ["Our DFT code, r²SCAN single point with Bader charges (8 atoms, 784 k-points): 21 s on 4 vCPUs (AMD EPYC)."]}}